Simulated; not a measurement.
{"formula": "ScIrSn2", "space_group": "Cmcm", "property": "electric field gradients and quadrupole couplings", "method": {"name": "r²SCAN", "program": "dft", "known_error": "These runs use's own PAW data, which differ from the ground state's."}, "notes": ["The gradients are for atoms at rest. Vzz is the tensor's principal value of largest size. A coupling is the size of eQVzz/h, for the isotope's tabulated quadrupole moment Q (Stone, IAEA, INDC(NDS)-0833, 2021).", "Spin–orbit coupling is left out, which can move the gradients at and beside Ir and Sn. In our tests it moved some heavy elements' by next to nothing, and Bi's in Bi₂Se₃ by over half.", "The remaining notes are on the crystal's structure and ground state.", "r²SCAN puts grey tin, the reference for Sn, about 0.1 eV per atom too far below white tin, the metal (against the real difference in Mehl et al., arXiv:2010.07168). So a metal's formation energy can be about 0.1 eV too high for each Sn atom, as our fit to measured intermetallics also finds, with a wide scatter. That changes its energy above the hull only where elemental Sn is a competing phase."], "caution": "Some of these results are doubtful; see the notes after them.", "structure": {"cell": {"a": 4.183, "b": 10.216, "c": 7.643}, "sites": [["Sc", "4c", 0, 0.0712, 0.25], ["Ir", "4c", 0, 0.785, 0.25], ["Sn", "8f", 0, 0.3632, 0.0445]], "relaxed_in": "r²SCAN", "starting_structure": "a guess, made by putting other elements into a known structure and scaling its cell"}, "values": {"sites": {"Sc": {"Vzz_1e21_V_per_m2": 4.48, "asymmetry": 0.87, "isotope": "45Sc", "quadrupole_coupling_size_MHz": 23.8, "highest_NQR_line_MHz": 4.69}, "Ir": {"Vzz_1e21_V_per_m2": 12.6, "asymmetry": 0.35, "Vzz_axis": "along c", "isotope": "191Ir", "quadrupole_coupling_size_MHz": 248, "highest_NQR_line_MHz": 127}, "Sn": {"Vzz_1e21_V_per_m2": 12.3, "asymmetry": 0.22}}}, "ground_state": {"method": "r²SCAN", "program": "dft", "energy_above_hull_meV_per_atom": 84, "magnetic_order": "none"}, "notes_on_the_results": {"notes": ["By Löwdin's projections in the DFT code, Ir's d orbitals hold 8.22 electrons, and dxy + dx²−y² − (dxz + dyz)/2 − dz² is +0.13, with z along the axis of Vzz. These counts move charge from anions to cations, so they compare only between sites with like neighbours, and to about 0.03 electron. A positive imbalance makes Vzz more positive, but uneven p orbitals, which aren't counted, often outweigh it.", "The gradient at Ir is less sure than the known error says.", "At Sc and Sn, a coarser mesh of k-points may change the gradient by up to a quarter, or by 0.04 × 10²¹ V/m² where it is small.", "Where the asymmetry is near 1, Vzz's sign and axis say little."]}, "run_times": {"this_property": ["r²SCAN single point with electric field gradients (8 atoms, 2,520 k-points): 3.4 min on 4 vCPUs (Intel Xeon).", "r²SCAN single point with electric field gradients on a coarser k-mesh as a check (8 atoms, 1,344 k-points): 2.0 min on 4 vCPUs (Intel Xeon).", "r²SCAN single point (8 atoms, 540 k-points): 30 s on 4 vCPUs (AMD EPYC).", "Together these used 24 vCPU-minutes."]}}